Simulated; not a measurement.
{"formula": "K2AgCuBr5", "space_group": "Cmc2_1", "property": "relaxed structure and formation energy", "method": {"name": "r²SCAN+U+rVV10 (U = 3 eV on Cu)", "program": "dft", "known_error": "On oxides, oxysalts and halides of mono- and divalent Cu in our tests, each left out of the fit of its elements' energies, it missed measured formation enthalpies by 0.02 eV per atom on average. Its competing phases and elements may have used any of our builds. Put on one zero, their energies agreed within 0.13 meV per atom in nine of ten, but about one magnetic run in fifty ended in another state."}, "notes": ["The hull is built from a list of measured and predicted phases of these elements, in the same method. Most of those were relaxed by a learned potential and then loosely by DFT, which in a few left the potential's cell as it was.", "The energies of the metals with a U, and of O₂, F₂ and Cl₂, each have a shift that is fitted to measured formation enthalpies.", "The states at the Fermi level are averaged over about 0.1 eV.", "A label such as K1 counts that element's sites, in the structure's order.", "The formation energy is relative to bcc K, fcc Ag, Cu's fitted energy and solid Br₂.", "Our list of phases has no other structure of this formula, so none was compared.", "r²SCAN+U+rVV10 can choose the wrong magnetic order, or give one to a crystal that really has none."], "caution": "Some of these results are doubtful; see the notes after them.", "values": {"formation_energy_eV_per_atom": -1.096, "energy_above_hull_meV_per_atom": 33, "band_gap_eV": 0.0, "states_at_fermi_level_per_eV_per_atom": 0.6, "unenhanced_sommerfeld_coefficient_mJ_per_K2_per_mol_of_atoms": 1.42, "density_g_per_cm3": 4.22, "volume_Å3_per_atom": 28.36, "magnetic_order": "antiferromagnetic", "kind_of_order_is_decided_in_this_method": true, "net_moment_μB_per_formula_unit": 0.0, "dimensions_of_bonding": 3, "is_polar": true, "nearest_neighbours_Å": {"Cu–Br": 2.39, "Ag–Br": 2.74, "K–Br": 3.17}, "neighbours": {"K1": "8 Br at 3.18 to 3.98 Å [1 more Br at 4.29 Å]", "K2": "8 Br at 3.17 to 3.87 Å and 2 Cu at 3.82 Å [1 more Br at 4.37 Å]", "Ag": "6 Br (5 at 2.74 to 2.84 and 1 at 3.21 Å) [AgBr₆ octahedron, uneven bonds, angles 80 to 100°]", "Cu": "4 Br (1 at 2.39, 2 at 2.40 and 1 at 2.51 Å) [CuBr₄ tetrahedron, angles 105 to 122°]", "Br1": "2 Cu at 2.40 Å (122° apart), 1 Ag at 3.21 Å and 2 K at 3.87 and 3.98 Å", "Br2": "2 Ag at 2.74 Å (100° apart) and 3 K (2 at 3.30 and 1 at 3.32 Å)", "Br3": "1 Cu at 2.51 Å, 2 Ag at 2.84 Å and 3 K (2 at 3.47 and 1 at 3.58 Å)", "Br4": "1 Ag at 2.76 Å and 4 K (2 at 3.17 and 2 at 3.18 Å)", "Br5": "1 Cu at 2.39 Å and 4 K (2 at 3.25 and 2 at 3.26 Å)"}, "shortest_distances_of_other_pairs_Å": {"Ag–Cu": 3.74}, "lowest_mixture_of_other_formulas": [{"formula": "KCuBr3", "space_group": "P2_1/c", "share_of_atoms": 0.556, "formation_energy_eV_per_atom": -1.066, "structure_is_by_analogy": true}, {"formula": "AgBr", "space_group": "Fm-3m", "share_of_atoms": 0.222, "formation_energy_eV_per_atom": -0.436, "structure_is_from": "the Materials Project"}, {"formula": "KBr", "space_group": "Fm-3m", "share_of_atoms": 0.222, "formation_energy_eV_per_atom": -1.979, "structure_is_from": "the Materials Project"}], "energy_above_that_mixture_meV_per_atom": 33}, "structure": {"cell": {"a": 4.195, "b": 19.016, "c": 12.798}, "sites": [["K", "4a", 0, 0.1244, 0], ["K", "4a", 0, 0.1216, 0.3674], ["Ag", "4a", 0, 0.2107, 0.7031], ["Cu", "4a", 0, 0.4372, 0.1015], ["Br", "4a", 0, 0.0423, 0.6879], ["Br", "4a", 0, 0.295, 0.3409], ["Br", "4a", 0, 0.3086, 0.0567], ["Br", "4a", 0, 0.3554, 0.6843], ["Br", "4a", 0, 0.5005, 0.9402]], "relaxed_in": "r²SCAN+U+rVV10 (U = 3 eV on Cu)", "before_relaxation": {"source": "a calculated one from the Alexandria database", "space_group": "Cmc2_1", "cell": {"a": 4.149, "b": 20.882, "c": 13.126}, "sites": [["K", "4a", 0, 0.1144, 0], ["K", "4a", 0, 0.1239, 0.3698], ["Ag", "4a", 0, 0.2194, 0.7224], ["Cu", "4a", 0, 0.4387, 0.1274], ["Br", "4a", 0, 0.0323, 0.7146], ["Br", "4a", 0, 0.2878, 0.3643], ["Br", "4a", 0, 0.3243, 0.0899], ["Br", "4a", 0, 0.3492, 0.684], ["Br", "4a", 0, 0.4897, 0.961]]}}, "notes_on_the_results": {"notes": ["DFT reaches this structure both by itself and after a learned potential has taken the relaxation's first steps. No distortion of lower symmetry was looked for, except any that an order of spins or orbitals brings, so the crystal may be unstable against one.", "The crystal's relaxation moved far from the starting structure.", "Through its 6 Br, Ag shares edges with 2 Ag and 2 Cu. Through its 4 Br, Cu shares edges with 2 Ag, and corners with 2 Cu (Cu–Br–Cu 122°). That count leaves out K.", "Occupations of the d shells' natural orbitals, out of 1 for each spin, with U = 3 eV on Cu: Cu, majority 1.00 × 3, 0.99 × 2 and minority 1.00 × 2, 0.99 × 2, 0.73.", "The electrons with a U may settle in several states, and this is the lowest that a search found in this cell.", "The crystal comes out as a metal with its U, which suits insulators: a U favours moments, and an order of charges or orbitals that would open a gap can be missed."]}, "run_times": {"relaxation_and_ground_state": ["The learned potential PET-MAD, first guess at the structure, which DFT may not use (18 atoms): 10 s on 4 vCPUs (AMD EPYC).", "r²SCAN+U+rVV10 single point, 4 runs (18 atoms, 20 k-points, spin-polarised): 80 to 90 s each on 4 vCPUs (Intel Xeon), summing to 5.7 min.", "r²SCAN+U+rVV10 single point, 29 runs: from 15 s (36 atoms, 8 k-points, spin-polarised, light settings) to 5.0 min (36 atoms, 40 k-points, spin-polarised, light settings) on 16 vCPUs (Intel Xeon), summing to 30 min.", "r²SCAN+U+rVV10 search for the lowest filling of the orbitals, 3 runs (spin-polarised, light settings): from 3.6 min (36 atoms, 4 k-points) to 8.8 min (18 atoms, 10 k-points) on 4 vCPUs (Intel Xeon), summing to 19 min.", "r²SCAN+U+rVV10 relaxation, 3 runs (18 atoms, spin-polarised): from 29 s (40 k-points, 2 steps) to 87 s (40 k-points, 8 steps) on 16 vCPUs (Intel Xeon), summing to 3.0 min.", "r²SCAN+U+rVV10 single point with band energies (36 atoms, 96 k-points, bands at 84 k-points, spin-polarised): 7.9 min on 16 vCPUs (Intel Xeon).", "Together these used 13 vCPU-hours."]}}